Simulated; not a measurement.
{"formula": "LiBr", "space_group": "Fm-3m", "property": "the electronic and static permittivities, Born charges and optical vibrations at Γ", "method": {"name": "the dielectric response, starting from the crystal as relaxed in PBE0", "program": "our DFT code", "run_in": "PBE0", "as_run": ["Our DFT code calculated the response to a field and the vibrations at Γ by perturbation theory in PBE0, for the relaxed crystal."], "by_quantity": ["birefringence: PBE0, of the electrons alone, at long wavelengths; in size", "refractive index: PBE0, of the electrons alone, at long wavelengths"], "in_general": "Perturbation theory gives the electronic permittivity and, except in most magnets, the Born charges. Where it can't take the ground state's functional, another stands in. Harmonic vibrations give the ions' part. Against measurements, r²SCAN's electronic permittivity was typically 5% off (HSE06's 2%), at worst 31% high or 66% low, and the top frequency 3%. Across 120 crystals, r²SCAN's static permittivity was typically 4% off below 20, and 21% above. Our DFT code gives the electrons' response and force constants. A repeat uses VASP. Our own scripts take slopes where runs give only forces or Berry phases, impose symmetry and sum rules, find the modes, and apply Gonze and Lee's formulas."}, "notes": ["Our DFT code calculated the response to a field and the vibrations at Γ by perturbation theory in PBE0, for the relaxed crystal."], "values": {"electronic_permittivity": 3.23, "static_permittivity": 16.7, "refractive_index": 1.797, "birefringence": 0, "lowest_optical_vibration_at_Γ_in_cm⁻¹": 146, "highest_vibration_at_Γ_without_the_longitudinal_shift_in_cm⁻¹": 146, "highest_vibration_at_Γ_with_the_longitudinal_shift_in_cm⁻¹": 332}, "structure": {"cell": {"a": 5.481}, "sites": [["Li", "4a", 0, 0, 0], ["Br", "4b", 0.5, 0.5, 0.5]], "relaxed_in": "PBE0", "starting_structure": "a measured one from the Crystallography Open Database"}, "notes_on_the_results": {"notes": ["Electronic permittivity ε∞, with the ions held: 3.23. Well below the gap and above the vibrations, the mean gives a refractive index of 1.797.", "Born charges in e, as means over directions: Li +1.24, Br −1.24.", "Static permittivity, with the ions free and the cell held: 16.7. The ions' part comes from the vibration at 146 cm⁻¹, whose kinetic energy is 92% Li.", "Optical vibrations at Γ, without the longitudinal shift, in cm⁻¹: 146* (×3). Those marked * are infrared-active. With the field that a long polar wave brings, the highest frequency in any direction is 332 cm⁻¹."]}, "run_times": {"this_calculation": ["Our DFT code, PBE0 DFPT Γ-point phonons with their ground state (2 atoms, 6×6×6 k-mesh): 14 s on 16 vCPUs (Intel Xeon).", "Our DFT code, PBE0 single point (2 atoms, 4×4×4 k-mesh): 2 s on 16 vCPUs (Intel Xeon).", "Our DFT code, PBE0 DFPT permittivity and Born charges with their ground state, 2 runs (2 atoms): 3 s (4×4×4 k-mesh) and 7 s (6×6×6 k-mesh) on 16 vCPUs (Intel Xeon).", "Together these used 6.9 vCPU-minutes."]}}